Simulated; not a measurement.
{"formula": "Pd6Al2B", "space_group": "Fm-3m", "property": "plasma frequency and Fermi velocity", "method": {"name": "r²SCAN", "program": "The DFT code and BoltzTraP2 26.3.1", "known_error": "In our tests on 28 metals, its plasma frequencies missed the measured ones by 13% in the median and were mostly too high, most of all in the magnets Fe and FeSn, at 1.7 and 2.6 times the measured."}, "notes": ["BoltzTraP2 interpolated the bands from 145 irreducible k-points. The sums over the Fermi surface are at 300 K, without spin–orbit coupling. The plasma frequency is Drude's, unscreened. All electrons are taken to have one mean free path λ, which isn't calculated. Correlations that make electrons heavier are left out."], "structure": {"cell": {"a": 7.961}, "sites": [["Pd", "24e", 0.2557, 0, 0], ["Al", "8c", 0.25, 0.25, 0.25], ["B", "4a", 0, 0, 0]], "relaxed_in": "r²SCAN", "starting_structure": "a calculated one from the Alexandria database"}, "values": {"plasma_frequency_eV": 4.17, "rms_fermi_velocity_1e5_m_per_s": 4.86, "resistivity_times_mean_free_path_1e-16_ohm_m2": 15.5}, "ground_state": {"method": "r²SCAN", "program": "dft", "energy_above_hull_meV_per_atom": 68, "magnetic_order": "none"}, "notes_on_the_results": {"notes": ["On their own k-mesh, these sums have 0.39 states per eV and atom at the Fermi level."]}, "run_times": {"this_property": ["r²SCAN single point with band energies, 3 runs (9 atoms, 7×7×7 k-mesh): from 8 s (bands at 29 k-points) to 13 s (bands at 145 k-points) on 4 vCPUs (AMD EPYC), summing to 31 s.", "r²SCAN single point with band energies, 2 runs (9 atoms, 7×7×7 k-mesh, bands at 320 k-points): 11 to 12 s each on 16 vCPUs (AMD EPYC).", "BoltzTraP2, band interpolation and Boltzmann transport, 3 runs (9 atoms, 5 bands): from 8 s (145 irreducible k-points) to 10 s (72 irreducible k-points) on 4 vCPUs (AMD EPYC), summing to 27 s.", "Together these used 10 vCPU-minutes."]}}